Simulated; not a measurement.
{"formula": "Si2(CN2)N2", "space_group": "Aea2", "property": "point defect", "of": {"defect": "Ge on C's site"}, "method": {"name": "DD-RSH-CAM supercell at one k-point, with the atoms relaxed from where r²SCAN left them after a search in PBEsol, and corrected for its size, with r²SCAN's changes of energy in a larger supercell of 168 atoms", "program": "VASP 6.6.1, with our DFT code for the band gap and the permittivities, and pydefect 0.10.1 for the correction", "known_error": "This sort of defect wasn't checked systematically, but donors' levels deeper than 0.1 eV were 0.4 eV from measured ones on average, and anion vacancies' 0.2 eV; those tests had no larger supercell and no relaxation in the hybrid. This method failed a later check on impurities of many sorts, though it would have passed without the cases in Ge. It missed 6 of 24 measured levels, and we allowed at most a fifth. With each missed one put at a band edge, it was off by 19% of the gap on average, and a guess of mid-gap by 28%. That leaves out 82 more, which it hadn't settled or hadn't been run for. Of the 17 in hosts other than Ge it missed 3, and was off by 14%, against that guess's 25%."}, "notes": ["Charges from +2 to −4 were calculated, in a supercell of 84 atoms whose images lie 10.9 Å apart. There, at one mean-value k-point, away from Γ, VASP relaxed 28 defect structures with PBEsol, and then, with r²SCAN, the best at each charge that the defect held. A relaxation stops, often at its first step in the second functional, once it is predicted to gain under 4 meV more in the first or 8 meV in the second, and that gain is counted. One that runs out of steps may have up to 50 meV left. The size correction (after Kumagai and Oba) uses a static permittivity of 4.9 to 8.8 by axis.", "VASP then relaxed the perfect cell and eight of the defect's structures in DD-RSH-CAM, on the same lattice. The perfect cell's atoms moved by up to 0.06 Å, which gained 0.23 eV, and the defect's structures were given the same moves beforehand. The valence-band top is the perfect cell's highest level, moved by r²SCAN's step from its k-point to the true top. The gap of 7.46 eV is DD-RSH-CAM's by our DFT code on r²SCAN's structure, plus the 0.02 eV by which relaxing widened it at the cell's k-point. DD-RSH-CAM's share of exact exchange falls from 100% at short range to 30% at long range, which is the inverse of the crystal's electronic permittivity, and is half way between at 0.4 Å.", "An electron that might trap itself beside it wasn't sought. This Ge has no valence electron left to give once the defect's charge is 0, so at +2 the further holes are on the host's atoms. Only the nearest neighbours are listed, so longer bonds may be left out.", "The remaining notes are on the crystal's structure and ground state.", "The gap in r²SCAN is typically 20 to 30% too narrow, by our tests."], "caution": "Some of these results are doubtful; see the notes after them.", "values": {"host_band_gap_eV": 7.46, "stable_charges": null, "transition_levels": [{"charges": "+2/+1", "above_valence_band_eV": 0.19, "below_conduction_band_eV": 7.28}, {"charges": "+1/0", "above_valence_band_eV": 1.34, "below_conduction_band_eV": 6.12}, {"charges": "0/-1", "above_valence_band_eV": 3.73, "below_conduction_band_eV": 3.73}, {"charges": "-1/-2", "above_valence_band_eV": 5.04, "below_conduction_band_eV": 2.42}, {"charges": "-2/-4", "above_valence_band_eV": null, "below_conduction_band_eV": null}], "capture_of_a_carrier": {"charge_before": -1, "captures": "hole", "zero_phonon_line_eV": 3.73, "relaxation_energy_eV": 1.17, "mean_phonon_energy_meV": 74, "huang_rhys_factor": null, "classical_barrier_to_nonradiative_capture_eV": 1.39, "emission_peak_if_radiative_eV": 2.56, "emission_width_at_300_K_eV": 0.74}}, "structure": {"cell": {"a": 5.469, "b": 13.925, "c": 4.85}, "sites": [["Si", "8b", 0.0971, 0.2023, 0], ["C", "4a", 0, 0, 0.0489], ["N", "8b", 0.0286, 0.0856, 0.0551], ["N", "8b", 0.1257, 0.2281, 0.6543]], "relaxed_in": "r²SCAN", "starting_structure": "a calculated one from the Materials Project"}, "ground_state": {"method": "r²SCAN", "program": "our DFT code", "energy_above_hull_meV_per_atom": 85, "magnetic_order": "none"}, "notes_on_the_results": {"notes": ["The study in r²SCAN has these doubts. At a charge of −4, but for the move of the conduction-band bottom to HSE06's, electrons are bound hardly more deeply than in the perfect crystal, if at all, and may lie on the host. So that charge isn't counted. By this method a hole also traps itself in the perfect crystal, by 0.30 eV, so no more than the rest of its depth binds it to the defect. Whether a charge more negative than −2 is stable isn't known, since that turns on an energy that this method can't give. The hybrid started only from its structures, so a level beside a charge of −4 isn't settled here either.", "With r²SCAN, VASP also relaxed the states that are stable or nearly so in a larger supercell, of 168 atoms whose images lie 13.9 Å apart, and corrected them likewise. That changed their energies by −0.13 eV at +1, −0.06 eV at 0, +0.02 eV at −1, +0.03 eV at −2, −0.04 eV at −3 and −0.03 eV at −4. DD-RSH-CAM wasn't run in that cell, and its energies at those charges are given the same changes.", "As the Fermi level rises through the gap, the defect's charge seems to go from +2 to +1, then 0, then −1, then −2, then −4. (+2/+1) lies 0.19 eV above the valence-band top and 7.28 eV below the conduction-band bottom. (+1/0) lies 1.34 eV above the valence-band top and 6.12 eV below the conduction-band bottom. (0/−1) lies 3.73 eV above the valence-band top and 3.73 eV below the conduction-band bottom. (−1/−2) lies 5.04 eV above the valence-band top and 2.42 eV below the conduction-band bottom. (−2/−4) isn't settled, and came out 6.58 eV above the valence-band top and 0.88 eV below the conduction-band bottom. It takes more than one electron at once (negative U), and there the charge −3 lies 0.53 eV higher.", "Counting from the valence-band top, the study from r²SCAN's energies, in HSE06's gap of 5.8 eV, has (+1/0) at 0.81 eV; (0/−1) at 2.79 eV; (−1/−2) at 4.12 eV; (−2/−4) at 5.47 eV. That puts (+1/0) 4.97 eV, (0/−1) 2.98 eV, (−1/−2) 1.65 eV and (−2/−4) 0.30 eV below HSE06's conduction-band bottom. That study's energy at a charge of +1 isn't plain r²SCAN's, whose self-interaction tends to spread a carrier. The trapped hole's energy is taken from its orbital, as calculated in the same structure without that carrier. Not all of that study's levels are settled.", "At a charge of 0, it has 2 N at 1.62 Å, where C had 2 N at 1.19 Å. At a charge of −1, with one unpaired electron and 95% of the atoms' spin on one Ge and two N, it has 2 N at 1.70 Å, where C had 2 N at 1.19 Å, and lies 0.6 Å off the site. At a charge of +1, with one unpaired electron and 63% of the atoms' spin on one N, it has 3 N at 1.67 to 1.97 Å, where C had 2 N at 1.19 Å, and lies 1.0 Å off the site, and 2 N atoms have moved 0.8 Å off their sites. At a charge of −2, it has 2 N at 1.70 Å and 1 C at 2.04 Å, where C had 2 N at 1.19 Å, and lies 1.1 Å off the site. At a charge of +2, it has 3 N at 1.66 to 1.97 Å, where C had 2 N at 1.19 Å, and lies 1.1 Å off the site, and 2 N atoms have moved 1.0 to 1.1 Å off their sites, and two N have formed a bond of 1.56 Å.", "The defect's own relaxation in DD-RSH-CAM gained 1.26 eV at +2, 0.20 eV at +1, 0.18 eV at 0, 0.08 eV at −1, 0.19 eV at −2, 0.27 eV at −3 and 0.14 eV at −4. With self-interaction taken out, the study in r²SCAN traps a hole 0.81 eV from the valence-band top, at a charge of +1. Methods can differ by half an eV or more on such a carrier, even on one structure.", "At a charge of −1 the defect can capture a hole from the valence-band top, which frees 3.73 eV. The atoms then move, by 4.7 amu^½ Å in mass-weighted distance, and give 1.17 eV to phonons, so the emission peaks at 2.56 eV. Of that relaxation, 0.28 eV is the correction for the cell's size, mostly for the ions' polarisation beyond it. The motion and its forces are only those within the cell. By the forces that set off that motion, the phonons' mean energy is 74 meV, and so the Huang–Rhys factor is 16. That makes the band 0.70 eV wide at half its height in the cold, and 0.74 eV at 300 K. The two states' parabolas cross 1.4 eV up, which is the classical barrier to capture without light. Any error in DD-RSH-CAM's gap passes into these energies. Stiff modes rule the phonons' mean energy, and far softer ones the atoms' motion, so that Huang–Rhys factor can't be trusted. This hybrid's light wasn't checked against measurement.", "That near the valence-band top, and at so high a charge, (+2/+1) may not lie in the gap at all, given the error of the correction for the cell's size.", "The larger supercell lowers the level (+2/+1) by 0.13 eV, or 2% of the gap. That move may be false, since the charge +2 wasn't run there and got no change.", "This defect has no settled list of stable charges in HSE06 or DD-RSH-CAM, so the functionals aren't compared on those, or on whether it has donor or acceptor levels. Of the levels that can be compared, (+1/0) differs most: r²SCAN and DD-RSH-CAM put it 14% and 18% of the way up their gaps, and differ by 4% of the gap. Levels that aren't settled in HSE06 or DD-RSH-CAM are left out of this comparison, and the functionals may differ more on those. These results aren't independent: each hybrid starts from r²SCAN's structures and spins and tries no other charge, and r²SCAN takes HSE06's band edges.", "Across a series of dopants on C's site in this crystal, r²SCAN, HSE06 and DD-RSH-CAM only partly agree on the trend of the levels that all three give as values. Among 9 dopants, 21 pairs of those levels have the same charges and lie at least 5% of the gap apart in some functional, and all three put 16 of these pairs in the same order. That leaves out any level that one of them doesn't settle, on which they may agree less. On whether a dopant can turn positive, negative, both or neither anywhere in the gap, they agree for 4 of the 6 whose stable charges all three give."]}, "run_times": {"this_property": ["Our DFT code, r²SCAN DFPT permittivity and Born charges with their ground state (14 atoms, 75 k-points, further k-points of its own for the field's response): 8 s on 16 vCPUs (AMD EPYC).", "Our DFT code, RPA@r²SCAN dielectric matrix at one q-point with its ground state (14 atoms, 6 k-points, 770 empty bands, 150 eV screening cutoff): 28 s on 16 vCPUs (AMD EPYC).", "Our DFT code, DD-RSH-CAM single point (14 atoms, 36 k-points): 24 s on 16 vCPUs (AMD EPYC).", "Our DFT code, DD-RSH-CAM's screened stand-in single point with band energies (14 atoms, 36 k-points, bands at 5 k-points): 42 s on 16 vCPUs (AMD EPYC).", "Our DFT code, r²SCAN single point (14 atoms, 75 k-points): 8 s on 4 vCPUs (AMD EPYC).", "Our DFT code, HSE06 single point with band energies (14 atoms, 36 k-points, bands at 5 k-points): 26 s on 16 vCPUs (AMD EPYC).", "Our DFT code, r²SCAN single point with band energies (14 atoms, 144 k-points, bands at 4 k-points): 12 s on 4 vCPUs (AMD EPYC).", "Our DFT code, r²SCAN DFPT Γ-point phonons, permittivity and Born charges with their ground state (14 atoms, 75 k-points, further k-points of its own for the field's response): 12 s on 16 vCPUs (AMD EPYC).", "pydefect, finite-size charge corrections, 49 runs: 1 to 5 s each on 4 vCPUs (AMD EPYC), summing to 2.1 min.", "Its runs, timed or not, include those on the perfect crystal, and the semilocal search for the defect's structures."]}}